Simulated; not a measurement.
{"formula": "Ba2SrWO6", "space_group": "R-3", "property": "core-level binding energy in X-ray photoemission", "of": {"line": "O 1s"}, "method": {"name": "HSE06 without the valence electrons' spin–orbit coupling, with a core electron taken out of one atom in a supercell of 40 atoms, and the valence electrons relaxed (ΔSCF)", "program": "dft", "known_error": "In our tests without moments, this calculation in HSE06 missed 25 measured lines of B to Ti by 0.45 eV on average, mostly on the low side."}, "notes": ["The hole leaves the supercell charged. The DFT code adds 0.58 eV for its periodic images, with the electrons' permittivity of 4.1 that it gives in r²SCAN.", "Counted from the valence band's top, an energy tells as much of that top as of the atom's charge, and a spectrum that is counted from the Fermi level would lie higher.", "The energies are the calculation's own, with no measured line to set their scale. In the supercell, the DFT code's search for a lower state of the electrons was off. Satellites, vibrations and surfaces are left out.", "The remaining notes are on the crystal's structure and ground state.", "In a wide-gap oxide of Ti, V, Nb, Ta, Mo or W, the gap in r²SCAN is typically 0 to 15% below the measured edge of absorption, by our tests."], "structure": {"cell": {"a": 6.125, "c": 14.634}, "sites": [["Ba", "6c", 0, 0, 0.2525], ["Sr", "3a", 0, 0, 0], ["W", "3b", 0, 0, 0.5], ["O", "18f", 0.0444, 0.4612, 0.2426]], "relaxed_in": "r²SCAN", "starting_structure": "a calculated one from the Materials Project"}, "values": {"binding_energy_from_the_valence_band_top_eV": 526.12, "counted_from": "the valence band's top"}, "ground_state": {"method": "r²SCAN", "program": "dft", "energy_above_hull_meV_per_atom": 0, "magnetic_order": "none"}, "notes_on_the_results": {"notes": ["The same calculation in plain r²SCAN gives 527.51 eV. Part of that difference is the core's own, and alike in all of the element's crystals."]}, "run_times": {"this_property": ["HSE06 single point (10 atoms, 32 k-points): 9 s on 16 vCPUs (AMD EPYC).", "r²SCAN DFPT permittivity and Born charges with their ground state (10 atoms, 4×4×4 k-mesh, further k-points of its own for the field's response): 8 s on 16 vCPUs (AMD EPYC).", "pydefect, image-charge correction: 1 s on 4 vCPUs (AMD EPYC).", "HSE06 ΔSCF core-level binding energy from a ground state and a spin-polarised core-hole run (40 atoms, 2×2×2 k-mesh): 15 min on 16 vCPUs (AMD EPYC).", "r²SCAN single point (10 atoms, 32 k-points): 5 s on 4 vCPUs (AMD EPYC).", "r²SCAN ΔSCF core-level binding energy from a ground state and a spin-polarised core-hole run (40 atoms, 2×2×2 k-mesh): 37 s on 16 vCPUs (AMD EPYC).", "Together these used 4.2 vCPU-hours."]}}